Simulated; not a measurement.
{"formula": "CaIn2P2", "space_group": "R-3m", "property": "phonon spectrum", "method": {"name": "harmonic phonons by finite displacements in r²SCAN+rVV10", "program": "The DFT code for the forces and phonopy 4.13 for the interpolation, with our own scripts for the force constants and sums", "known_error": "In our tests of r²SCAN on insulators without moments, the highest optical frequency at Γ, without any longitudinal shift, was typically 1.3% from the measured one (91 crystals) and the entropy at 298 K 1.2% (62), with nine in ten within about 6 and 4%, but one soft polar mode was 30% too low."}, "notes": ["The force constants are from frozen waves at 8 distinct wavevectors, on a superlattice that is at least 16 Å across.", "The LO–TO splitting is from Born charges and ε∞ found by perturbation theory with r²SCAN.", "The optical frequencies at Γ are without the shift of the longitudinal modes.", "The sums over the modes are given whether or not the crystal survives to each temperature, and leave out anharmonicity and thermal expansion.", "An instability between the calculated wavevectors could be missed, as could a weak one to a uniform strain.", "The Debye temperature is that of a Debye spectrum with the same mean frequency, and can lie far from the usual one, which rests on the sound waves.", "The dispersion's lines are in the reciprocal axes of the conventional cell, and run from Γ up to the wave that doubles the primitive cell. A point with * is interpolated, which is least sure for the lowest branches, and can make a real mode imaginary. At ζ = 0 the longitudinal modes have their shift for that direction.", "Wavevectors q are in the reciprocal axes of the conventional cell."], "caution": "The crystal's structure or ground state is in some doubt; see the notes after the results.", "structure": {"cell": {"a": 4.037, "c": 26.088}, "sites": [["Ca", "3a", 0, 0, 0], ["In", "6c", 0, 0, 0.4468], ["P", "6c", 0, 0, 0.265]], "relaxed_in": "r²SCAN+rVV10", "starting_structure": "a calculated one from the Alexandria database"}, "values": {"has_imaginary_modes": false, "highest_frequency_cm-1": 334, "optical_frequencies_at_gamma_cm-1": [66, 66, 140, 140, 165, 208, 230, 264, 264, 264, 264, 289], "highest_longitudinal_frequency_at_gamma_cm-1": 334, "frequencies_at_zone_boundary_cm-1": {"q = (0, 0, 3/2)": [39, 39, 56, 56, 79, 120, 138, 138, 228, 264, 264, 264, 264, 283, 306], "q = (0, 1/2, 1)": [60, 66, 80, 86, 130, 149, 149, 174, 208, 246, 246, 272, 279, 309, 326], "q = (1/2, 0, 1/2)": [72, 75, 76, 99, 103, 143, 148, 172, 215, 237, 261, 272, 279, 316, 323]}, "dispersion_cm-1": {"(ζ, 0, 0)": {"ζ = 0": [0, 0, 0, 66, 66, 140, 140, 165, 208, 230, 264, 264, 264, 289, 334], "ζ = 3/8*": [70, 75, 75, 93, 99, 146, 154, 165, 206, 239, 262, 271, 277, 311, 325], "ζ = 3/4": [53, 56, 75, 75, 102, 142, 152, 174, 187, 243, 263, 269, 273, 308, 313], "ζ = 9/8*": [49, 51, 61, 71, 75, 131, 138, 153, 214, 249, 265, 268, 272, 288, 313], "ζ = 3/2": [60, 66, 80, 86, 130, 149, 149, 174, 208, 246, 246, 272, 279, 309, 326]}, "(ζ, ζ, 0)": {"ζ = 0": [0, 0, 0, 66, 66, 140, 140, 165, 208, 230, 264, 264, 264, 289, 334], "ζ = 1/6*": [61, 73, 83, 91, 92, 145, 147, 174, 187, 236, 267, 277, 282, 298, 325], "ζ = 1/4": [74, 79, 87, 95, 108, 150, 165, 167, 194, 241, 252, 288, 297, 305, 320], "ζ = 1/3*": [76, 89, 90, 103, 103, 147, 171, 182, 183, 242, 242, 294, 307, 310, 318], "ζ = 1/2": [60, 66, 80, 86, 130, 149, 149, 174, 208, 246, 246, 272, 279, 309, 326]}, "(0, 0, ζ)": {"ζ = 0": [0, 0, 0, 66, 66, 140, 140, 165, 208, 264, 264, 264, 264, 289, 304], "ζ = 3/8*": [13, 13, 25, 65, 65, 139, 139, 159, 213, 264, 264, 264, 264, 288, 304], "ζ = 3/4*": [25, 25, 48, 62, 62, 139, 139, 145, 220, 264, 264, 264, 264, 286, 305], "ζ = 9/8*": [35, 35, 59, 59, 69, 129, 138, 138, 226, 264, 264, 264, 264, 284, 306], "ζ = 3/2": [39, 39, 56, 56, 79, 120, 138, 138, 228, 264, 264, 264, 264, 283, 306]}}, "density_of_states": {"bin_width_cm-1": 20, "percent_of_modes": [0, 1, 3, 15, 11, 4, 2, 10, 8, 4, 2, 3, 8, 10, 7, 8, 4]}, "mean_frequency_cm-1": 183, "mean_frequency_by_element_cm-1": {"Ca": 168, "In": 116, "P": 258}, "debye_temperature_of_the_mean_frequency_K": 351, "widest_gap_cm-1": 0, "zero_point_energy_meV_per_atom": 34.1, "vibrational_free_energy_meV_per_atom": {"50 K": 34, "100 K": 30, "200 K": 11, "298 K": -18, "600 K": -149, "1000 K": -381}, "vibrational_entropy_J_per_K_mol_atoms": {"50 K": 3.7, "100 K": 11.1, "200 K": 23.7, "298 K": 32.6, "600 K": 49.3, "1000 K": 61.9}, "isochoric_heat_capacity_J_per_K_mol_atoms": {"50 K": 7.0, "100 K": 14.7, "200 K": 21.2, "298 K": 23.1, "600 K": 24.5, "1000 K": 24.8}, "isochoric_specific_heat_at_298_K_J_per_g_K": 0.348, "mean_on_site_force_constant_N_per_m": {"Ca": 71, "In": 119, "P": 130}, "rms_displacement_along_one_axis_at_298_K_Å": {"Ca": 0.098, "In": 0.095, "P": 0.088}, "rms_displacement_along_one_axis_at_0_K_Å": {"Ca": 0.053, "In": 0.04, "P": 0.05}, "rms_displacement_by_axis_at_298_K_Å": {"Ca": {"c": 0.103, "perpendicular to c": 0.095}, "In": {"c": 0.09, "perpendicular to c": 0.097}, "P": {"c": 0.096, "perpendicular to c": 0.084}}}, "ground_state": {"method": "r²SCAN+rVV10", "program": "dft", "energy_above_hull_meV_per_atom": 0, "magnetic_order": "none"}, "notes_on_the_results": {"notes": ["The zone's boundary is listed only where a wave doubles the cell. The softest mode there has 71% of its kinetic energy on In, 16% on P and 12% on Ca, and moves the atoms mostly perpendicular to c.", "The spectrum has no gap wider than 6 cm⁻¹.", "The remaining notes are on the crystal's structure and ground state.", "At its size, the gap in r²SCAN+rVV10 is typically 20 to 40% too narrow, by our tests, and can be under half the real one."]}, "run_times": {"this_property": ["r²SCAN+rVV10 single point (5 atoms, 512 k-points): 10 s on 4 vCPUs (AMD EPYC).", "r²SCAN+rVV10 single point, 40 runs: from 10 s (5 atoms, 512 k-points) to 41 s (20 atoms, 128 k-points) on 16 vCPUs (AMD EPYC), summing to 15 min.", "r²SCAN DFPT permittivity and Born charges with their ground state (5 atoms, 242 k-points, 512-point k-mesh for the density and further k-points of its own for the field's response): 27 s on 16 vCPUs (AMD EPYC).", "phonopy, phonon spectrum and thermal properties from given force constants (5 atoms): 2 s on 4 vCPUs (AMD EPYC).", "phonopy, phonon density of states from given force constants (5 atoms): 1 s on 4 vCPUs (AMD EPYC).", "phonopy, phonon dispersion from given force constants (5 atoms): 2 s on 4 vCPUs (AMD EPYC).", "Together these used 4.1 vCPU-hours."]}}